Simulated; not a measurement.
{"material": "amorphous Ta₅₀Bi₄₅Ge₅ oxide", "nominal_atomic_percent": {"Bi": 14.88, "Ge": 1.65, "O": 66.94, "Ta": 16.53}, "how_its_cells_were_made": "The learned potential PET-MAD-S 1.6 cooled 6 melts of about 102 atoms (starting temperature 4000 to 4400 K) at 88 to 98 K/ps, with its pressure corrected to DFT's, to 45% of their starting temperature, and then to 300 K in a few ps. VASP, in r²SCAN+rVV10 without spin, then relaxed each glass's atoms and volume at 0 K. Springs kept the hot anions from pairing. So fast a quench leaves more disorder than a real glass has, and the composition may really crystallise or unmix.", "cell": "Number 4 of 6. One cell's values scatter about the glass's.", "atoms_in_the_cell": {"Bi": 16, "Ge": 2, "O": 68, "Ta": 16}, "structure": {"method": "A learned potential's quench, last relaxed in r²SCAN+rVV10 by our DFT code.", "cubic_cell_side_angstrom": 11.572, "positions_angstrom": {"Bi": [[4.51, 3.52, 10.33], [10.56, 0.1, 0.57], [5.27, 8.92, 8.5], [3.82, 0.74, 3.11], [5.0, 0.1, 10.79], [6.6, 2.93, 4.87], [6.7, 3.07, 1.36], [9.01, 9.4, 4.9], [2.72, 8.17, 10.97], [2.47, 6.32, 7.83], [10.76, 3.85, 1.3], [2.81, 8.36, 4.18], [8.45, 6.09, 3.09], [8.53, 8.74, 11.28], [8.11, 5.23, 10.43], [10.85, 0.57, 6.36]], "Ge": [[11.26, 6.41, 10.46], [0.4, 10.72, 3.24]], "O": [[8.95, 10.42, 2.65], [10.07, 7.67, 3.87], [4.05, 3.39, 1.11], [10.89, 10.55, 4.63], [7.09, 11.09, 4.39], [7.71, 6.97, 4.92], [3.73, 7.41, 9.23], [8.29, 1.37, 1.6], [6.02, 4.84, 11.3], [10.95, 2.03, 11.21], [4.71, 10.28, 3.47], [0.07, 9.5, 1.99], [7.37, 9.23, 9.32], [6.57, 10.46, 1.15], [4.82, 8.51, 11.5], [7.17, 7.07, 11.51], [0.64, 11.13, 10.89], [5.86, 2.04, 11.2], [9.48, 1.79, 5.26], [0.99, 6.77, 9.38], [0.89, 1.78, 8.89], [0.2, 0.62, 2.29], [9.7, 7.21, 10.2], [10.8, 5.42, 5.72], [5.86, 1.26, 2.76], [4.03, 11.2, 1.11], [4.18, 6.12, 5.55], [6.26, 3.51, 8.87], [3.1, 8.64, 2.0], [8.7, 3.75, 7.1], [3.21, 5.92, 3.18], [2.23, 3.66, 3.26], [2.45, 1.77, 6.57], [1.77, 11.07, 7.88], [6.14, 5.37, 2.33], [0.04, 2.86, 6.06], [10.69, 4.74, 10.76], [3.98, 9.82, 6.58], [3.19, 1.32, 10.55], [6.46, 4.79, 5.85], [1.97, 4.54, 6.05], [9.81, 1.54, 8.22], [4.51, 0.39, 5.33], [5.89, 7.94, 2.24], [7.33, 0.7, 9.0], [0.88, 7.55, 3.68], [3.08, 10.19, 10.08], [0.37, 7.15, 0.37], [6.65, 10.21, 6.99], [8.77, 3.15, 9.77], [6.73, 1.87, 6.64], [2.69, 4.11, 8.51], [9.43, 7.8, 1.46], [1.44, 7.53, 6.18], [8.93, 4.16, 4.09], [4.34, 0.47, 8.36], [6.1, 7.18, 7.59], [4.48, 3.27, 4.69], [1.99, 10.52, 3.98], [3.74, 6.1, 0.56], [9.54, 10.64, 9.83], [10.81, 5.68, 2.4], [9.23, 10.78, 6.86], [5.6, 8.43, 5.05], [10.27, 8.26, 6.38], [1.27, 4.43, 0.71], [11.47, 4.04, 8.35], [8.56, 4.42, 0.79]], "Ta": [[5.62, 6.48, 0.94], [6.07, 6.61, 5.83], [1.93, 0.13, 9.73], [11.33, 7.17, 5.4], [2.8, 4.64, 1.68], [7.46, 11.49, 2.46], [4.79, 9.41, 1.68], [1.46, 3.15, 7.45], [11.18, 7.59, 2.08], [5.65, 10.28, 5.39], [8.29, 10.72, 8.51], [10.65, 2.75, 9.46], [3.22, 4.62, 4.66], [7.6, 2.47, 8.2], [3.34, 0.09, 6.93], [9.87, 3.64, 5.66]]}}, "density": {"method": "The volume that VASP's r²SCAN+rVV10 gave after the learned potential's quench.", "known_error": "It was 4% from the measured density (root mean square) in 45 oxide glasses and dense films.", "g_per_cm3": 8.01}, "thermal_conductivity": {"method": "Calculated by the harmonic theory of Allen and Feldman, in r²SCAN+rVV10 without spin, by our plane-wave PAW DFT code. That relaxed the cell's atoms again at its volume, to 0.003 eV/Å, and found its force constants by perturbation theory, at 500 eV and Γ. They were interpolated to 4×4×4 wavevectors, with the long-ranged forces of the Born charges. A mode's diffusivity sums its couplings to the others by the heat flux, and we gave that sum's delta function a Gaussian's standard deviation of 0.92 meV, which is four spacings of the lower half of the modes. The modes have Bose–Einstein statistics, and the structure is frozen at every temperature. Anharmonicity, the long free paths of sound waves, any electrons' heat and a film's interfaces are left out.", "known_error": "It usually reads low, and it failed its check on films. For about 55 bulk oxide glasses at room temperature, it gave a median 0.8 of the measured value, and 0.65 to 1.1 for eight in ten. About a quarter of those were measured as diffusivities, which we multiplied by our own heat capacities. For 19 oxide and nitride films the median was 0.8 too, but that range was 0.5 to 1.6, and it predicted the changes between one laboratory's films no better than assuming none. In–Zn and In–Ga–Zn oxides read 0.45 to 0.75, and no oxide of Hf or Zr could be checked. Other temperatures are nearly unchecked, and the cold values can be much lower still, as Si₃N₄'s was at 100 K.", "at_300_k_w_per_m_k": 0.56, "along_x_y_and_z_at_300_k_w_per_m_k": [0.595, 0.552, 0.535], "by_temperature_w_per_m_k": {"100 K": 0.306, "150 K": 0.402, "200 K": 0.473, "250 K": 0.524, "300 K": 0.56, "400 K": 0.607, "500 K": 0.634, "600 K": 0.65}}, "dielectric_response": {"method": "Perturbation theory in r²SCAN+rVV10 by our DFT code, on a shifted 2×2×2 mesh, with the ions' part from the harmonic modes at Γ. One soft mode can dominate that part in a cell.", "known_error": "These weren't themselves checked against measurements. In 356 oxide cells both constants were a median 2% above those of a method in VASP, whose static constant erred by about 25% against measured oxides. That one was 1.6 to 1.8 times too high for five of nine films with much La or Zr, and only 0.4 to 0.6 of the four highest measured constants, those of Nb₂O₅, SrTa₂O₆, LaLuO₃ and a bismuth borate.", "electronic_dielectric_constant": 4.61, "static_dielectric_constant": 24.7, "mean_born_charges_e": {"Bi": 4.48, "Ge": 3.69, "O": -2.5, "Ta": 5.7}}, "run_times": ["r²SCAN+rVV10 relaxation, perturbation theory with a field and Allen–Feldman sums in our DFT code (102 atoms): 719 s on 16 vCPUs (AMD EPYC)."]}